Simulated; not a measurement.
{"formula": "KAm2F8", "space_group": "C2/m", "property": "band gap", "method": {"name": "HSE06, without phonons or spin–orbit coupling", "program": "our DFT code", "known_error": "We have no test on such magnets, and in our tests on four magnetic dioxides of actinides HSE06 missed the measured gap by 0.3 eV on average."}, "notes": ["The least direct gap is taken within one spin.", "With americium this gap may depend on the code: in our one test, of its diiodide, VASP's was 0.4 eV narrower than our DFT code's.", "HSE06's band edges were sought on its k-mesh, at points where the ground state's bands lie at or near their edges, and where its own levels pointed to a narrower gap. So a place that symmetry doesn't fix is usually taken from those bands, and is only rough.", "HSE06 with spin–orbit coupling isn't set up here for magnets.", "Spin–orbit coupling, which is left out, splits a partly filled f shell, and may change this gap markedly.", "Coordinates of k are in the reciprocal axes of the conventional cell.", "The remaining notes are on the crystal's structure and ground state.", "Nearly all the compounds of Am from which the hull is built are copies of like elements' compounds, so a missing competing phase is likelier than usual.", "A partly filled 5f shell has several states in r²SCAN, and a calculation can end in one that is up to 0.1 eV per atom above the lowest, with another gap and another ranking of the magnetic orders. In our tests against measurement, r²SCAN bound trivalent americium too weakly, by about 0.8 eV for each Am atom, and tetravalent by 0.4. So it can make americium divalent where it really isn't.", "r²SCAN can give a metal moments that are too large, or that the real one lacks, and can choose the wrong order."], "caution": "The crystal's structure or ground state is in some doubt; see the notes after the results.", "values": {"band_gap_eV": 0.19, "gap_type": "indirect, but nearly direct", "valence_top_at": "zone-boundary point k = (0, 1, 0.5)", "conduction_bottom_at": "near k = (0.12, 1, 0.15)", "least_direct_gap_eV": 0.22, "least_direct_gap_at": "zone-boundary point k = (0, 1, 0.5)", "band_gap_with_spin_orbit_eV": null}, "structure": {"cell": {"a": 7.021, "b": 10.853, "c": 4.399, "beta": 98.51}, "sites": [["K", "2a", 0, 0, 0], ["Am", "4h", 0, 0.3254, 0.5], ["F", "4g", 0, 0.2651, 0], ["F", "4i", 0.3906, 0, 0.2338], ["F", "8j", 0.1918, 0.1456, 0.5794]], "relaxed_in": "r²SCAN", "starting_structure": "a guess, made by putting other elements into another crystal's structure, with its cell estimated from like compounds, by learned potentials and a fit to DFT's volumes"}, "ground_state": {"method": "r²SCAN", "program": "our DFT code", "energy_above_hull_meV_per_atom": 0, "band_gap_eV": 0.0, "band_gap_with_spin_orbit_eV": 0.0, "magnetic_order": "ferromagnetic", "kind_of_order_is_decided_in_this_method": false}, "notes_on_the_results": {"notes": ["Both edges belong to the majority spin.", "The remaining notes are on the crystal's structure and ground state.", "The ground state's moments on americium are the spins alone, without the orbital moments that spin–orbit coupling brings. The real moments on americium, and their order, may be quite different, or they may vanish.", "The magnetic order is undecided, since the lowest states are too close to rank with confidence.", "The ground state's Fermi level lies about 0.1 eV below a gap of about 0.6 eV, with 1 hole between them for every 11 atoms. r²SCAN puts the filled 5f levels of americium too high and the empty ones too low, which can close a gap, and then makes its magnetic order unreliable. Such salts are usually insulators, so the real crystal may well have a gap."]}, "run_times": {"this_property": ["Our DFT code, HSE06 single point with band energies, 3 runs (11 atoms, 90 k-points, spin-polarised): from 7.4 min to 21 min (both of those: bands at 8 k-points) on 16 vCPUs (Intel Xeon), summing to 41 min.", "Our DFT code, PBEsol+U single point, 2 runs (11 atoms, 16 k-points, spin-polarised): 5 to 15 s each on 4 vCPUs.", "Our DFT code, PBEsol+U search for the lowest filling of the orbitals (11 atoms, 16 k-points, spin-polarised, light settings): 48 s on 4 vCPUs (AMD EPYC).", "Together these used 11 vCPU-hours."]}}